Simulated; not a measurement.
{"formula": "C13H10BrNO2", "space_group": "P-1", "property": "band gap under pressure", "method": {"name": "r²SCAN+rVV10, from cells of slightly less and more volume with the shape and atoms relaxed, at 0 K", "program": "dft", "known_error": "In our tests of r²SCAN on nine mostly stiff crystals without moments, the gap's dE/d ln V was on average 1.0 eV from the measured one and its dE/dP 7 meV per GPa, though a soft crystal's error per GPa can be many times that."}, "notes": ["Its molecules, chains or layers are only weakly bound to one another, so the modulus, and any slope per GPa, is rough.", "The remaining notes are on the crystal's structure and ground state.", "In a crystal of molecules, the gap in r²SCAN+rVV10 was typically 35 to 45% narrower than by G₀W₀ in our tests."], "structure": {"cell": {"a": 5.925, "b": 8.572, "c": 11.539, "alpha": 88.75, "beta": 82.79, "gamma": 72.68}, "sites": [["C", "2i", 0.0323, 0.0859, 0.1799], ["C", "2i", 0.0567, 0.9318, 0.2264], ["C", "2i", 0.0669, 0.7216, 0.5384], ["C", "2i", 0.0846, 0.5822, 0.6067], ["C", "2i", 0.1074, 0.5873, 0.2647], ["C", "2i", 0.1075, 0.1515, 0.7899], ["C", "2i", 0.1218, 0.439, 0.3279], ["C", "2i", 0.1557, 0.8446, 0.8836], ["C", "2i", 0.1515, 0.1595, 0.4606], ["C", "2i", 0.2982, 0.0773, 0.8522], ["C", "2i", 0.3219, 0.9245, 0.9003], ["C", "2i", 0.3412, 0.3174, 0.329], ["C", "2i", 0.3546, 0.1779, 0.3934], ["H", "2i", 0.1555, 0.152, 0.1957], ["H", "2i", 0.1961, 0.8794, 0.2808], ["H", "2i", 0.1603, 0.0513, 0.5123], ["H", "2i", 0.2737, 0.6039, 0.2212], ["H", "2i", 0.2685, 0.3797, 0.6602], ["H", "2i", 0.3999, 0.6484, 0.4781], ["H", "2i", 0.4278, 0.141, 0.8622], ["H", "2i", 0.4705, 0.8667, 0.9479], ["H", "2i", 0.4983, 0.3364, 0.2794], ["H", "2i", 0.4771, 0.9169, 0.607], ["O", "2i", 0.2598, 0.7409, 0.4705], ["O", "2i", 0.2989, 0.4705, 0.6064], ["N", "2i", 0.0952, 0.3029, 0.7398], ["Br", "2i", 0.1936, 0.6304, 0.9423]], "relaxed_in": "r²SCAN+rVV10", "starting_structure": "a measured one from the Crystallography Open Database"}, "values": {"gap_slope_with_pressure_meV_per_GPa": -99.3, "gap_slope_with_log_volume_eV": 1.17, "least_direct_gap_slope_with_log_volume_eV": 1.11, "hydrostatic_bulk_modulus_GPa": 11.8}, "ground_state": {"method": "r²SCAN+rVV10", "program": "dft", "energy_above_hull_meV_per_atom": 267, "band_gap_eV": 2.31, "magnetic_order": "none"}, "notes_on_the_results": {"notes": ["With 2% less and more volume (steps of 0.02 in ln V), and the shape and atoms relaxed, the pressure changes by +0.26 and −0.21 GPa, which is a bulk modulus of 11.8 GPa. Each 1% of volume changes a by 0.29%, b by 0.29% and c by 0.47%, and the angles too.", "The r²SCAN+rVV10 gap changes by −24 meV when squeezed and by +23 meV when stretched, so dE/d ln V is 1.17 eV and dE/dP is −99.3 meV per GPa.", "The least direct gap changes by −23 meV when squeezed and by +21 meV when stretched, so its dE/d ln V is 1.11 eV and its dE/dP is −94.1 meV per GPa."]}, "run_times": {"this_property": ["r²SCAN+rVV10 relaxation in a fixed cell, 11 runs (54 atoms, 100 k-points): from 18 s (1 step) to 2.0 min (7 steps) on 16 vCPUs, summing to 11 min.", "r²SCAN+rVV10 single point with band energies, 3 runs (54 atoms, bands at 62 k-points): from 12 s (18 k-points) to 27 s (24 k-points) on 16 vCPUs, summing to 52 s.", "Together these used 3.2 vCPU-hours."]}}